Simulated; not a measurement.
{"formula": "Pa2CmO6", "space_group": "P-3m1", "property": "magnetic ground state among collinear orders", "method": {"name": "r²SCAN", "program": "dft", "known_error": "On compounds of Ce, Yb and the actinides in our tests, it told rightly whether a magnet has a net moment or is an antiferromagnet in 29 of 41, and gave moments to 30 of 43 that have no magnetic order."}, "notes": ["The moments are spins alone, and a site's is that within a sphere whose radius is about 0.4 of its atom's shortest bond.", "The values with spin–orbit coupling rest on a further run, with no atom moved and the spins started along c. All the others leave it out.", "The polarisation is averaged over about 0.1 eV.", "Nearly all the compounds of Cm from which the hull is built are copies of like elements' compounds, so a missing competing phase is likelier than usual.", "Few compounds of Pa have been made, so a missing competing phase is likelier than usual.", "A partly filled 5f shell has several states in r²SCAN, and a calculation can end in one that is up to 0.1 eV per atom above the lowest, with another gap and another ranking of the magnetic orders.", "The moments on protactinium are the spins alone, without the orbital moment, which opposes the spin and is usually as large or larger. The real moments on protactinium, and their order, may be quite different, or they may vanish.", "r²SCAN can give a metal moments that are too large, or that the real one lacks, and can choose the wrong order."], "caution": "Some of these results are doubtful; see the notes after them.", "structure": {"cell": {"a": 3.89, "c": 9.399}, "sites": [["Pa", "2d", "1/3", "2/3", 0.3317], ["Cm", "1a", 0, 0, 0], ["O", "2c", 0, 0, 0.2664], ["O", "2d", "1/3", "2/3", 0.0996], ["O", "2d", "1/3", "2/3", 0.5816]], "relaxed_in": "r²SCAN", "starting_structure": "a guess, made by putting other elements into another crystal's structure, with its cell estimated from like compounds, by learned potentials and a fit to DFT's volumes"}, "values": {"magnetic_order": "ferrimagnetic", "kind_of_order_is_decided_in_this_method": true, "net_moment_μB_per_formula_unit": 1.0, "magnetisation_T": 0.095, "site_moments_μB": {"Pa": 0.38, "Cm": [6.48, -6.48]}, "spin_polarisation_at_fermi_level_percent": 100, "whole_band_gap_of_the_insulating_spin_eV": 2.45, "with_spin_orbit": {"sizes_of_spin_moments_μB": {"Pa": 0.29, "Cm": 6.29}, "net_spin_moment_μB_per_formula_unit": 0.79}, "without_it_on_the_same_k_points": {"sizes_of_spin_moments_μB": {"Pa": 0.38, "Cm": 6.47}, "net_spin_moment_μB_per_formula_unit": 1.0}, "list_of_orders": [{"order": "spins opposed in none of the Cm–Cm pairs at 3.88 Å, none at 3.90 Å and all at 9.40 Å", "energy_meV_per_magnetic_atom": -2.2}, {"order": "parallel spins", "energy_meV_per_magnetic_atom": 0}, {"order": "the ground state's order (spins opposed in all of the Cm–Cm pairs at 3.88 Å, none at 3.90 Å and none at 9.40 Å)", "energy_meV_per_magnetic_atom": 0.7}, {"order": "spins opposed in half of the Cm–Cm pairs at 3.88 Å, all at 3.90 Å and all at 9.40 Å", "energy_meV_per_magnetic_atom": 3.1}]}, "ground_state": {"method": "r²SCAN", "program": "dft", "energy_above_hull_meV_per_atom": 6}, "notes_on_the_results": {"notes": ["By their coarse meshes of k-points, the list's energies can be several meV off.", "Spins are opposed in 2/3 of the Cm–Cm pairs at 3.89 Å.", "This is the lowest state found from 13 collinear starts. The list's distances and energies, per Cm, are from rougher runs with fewer k-points, on one structure close to the final one. With the two compared states relaxed and with the full k-points, this state lies 4.3 meV per Cm below parallel spins. The order that is lowest in the list has no final run to set against this one, so the pattern of the opposed spins is in doubt.", "The starting structure's symmetry leaves electrons in a partly filled degenerate level, so strains that split it were tried too, and led to this state. Parallel spins weren't found with the same distortion, so the small difference between the two may hold more than a coupling of the spins.", "A distortion to a lower symmetry strains the crystal by up to 0.5% and shifts atoms by up to 0.01 Å, which is averaged out in the structure that is given.", "It is a half-metal, with its gap in the minority spin. r²SCAN puts the filled 5f levels of protactinium too high and the empty ones too low, which can close a gap, and then makes its magnetic order and spin polarisation unreliable. Such salts are usually insulators, so the real crystal may well have a gap.", "Spin–orbit coupling takes the ground state's density of states at the Fermi level from 0.32 to 0.48 per eV per atom."]}}